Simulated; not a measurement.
{"formula": "C36H28CuN2O2", "space_group": "P-1", "property": "refractive index and optical absorption", "method": {"name": "r²SCAN+rVV10 by independent particles, moved to HSE06's gap, without excitons, local fields, phonons or spin–orbit coupling", "program": "dft", "known_error": "We have no test on magnets, and in our tests on 54 other crystals with direct gaps over 1.2 eV, it missed the refractive index measured below the gap by 3% on average."}, "notes": ["In a magnet one shift for all transitions is crude, and those within an ion's own shell, which colour many such crystals, are missing. Local fields, which are strong in a molecule or a molecular ion, would lower the index most along its bonds, and can halve the birefringence, though they hardly changed a carbonate's.", "The onsets share the error of HSE06's gap. In our tests on nine magnetic oxides of copper, HSE06's gap was always wider than the measured one, by 1.4 eV on average.", "Coordinates of k are in the reciprocal axes of the conventional cell.", "The remaining notes are on the crystal's structure and ground state.", "r²SCAN binds monovalent Cu in oxides too weakly against divalent Cu and the metal, by about 0.1 eV for each Cu atom in our test against measurement. So it makes Cu₂O unstable against CuO and Cu, though the real one is stable.", "Without a U, the gap in r²SCAN+rVV10 of a compound with moments on an open d shell can be several times too narrow.", "r²SCAN+rVV10 can choose the wrong magnetic order, or give one to a crystal that really has none."], "caution": "The crystal's structure or ground state is in some doubt; see the notes after the results.", "values": {"refractive_index_at_long_wavelengths": 1.89, "electronic_permittivity": 3.57, "refractive_index_at_589_nm": 1.98, "refractive_index_at_589_nm_by_polarisation": {"at 60° from c": 1.6, "at 34° from a": 2.08, "at 28° from b": 2.22}, "birefringence_at_long_wavelengths": 0.498, "birefringence_at_589_nm": 0.617, "abbe_number": 11, "onset_of_direct_absorption_at_1_per_μm_eV": 3.16, "onset_above_band_gap_eV": 0.36, "onset_of_direct_absorption_at_10_per_μm_eV": 3.32, "direct_absorption_at_589_nm_per_μm": 0, "efficiency_of_an_ideal_solar_cell_0.5_μm_thick_by_direct_absorption_percent": 3.0}, "structure": {"cell": {"a": 7.208, "b": 9.428, "c": 10.49, "alpha": 103.26, "beta": 96.51, "gamma": 106}, "sites": [["N", "2i", 0.1407, 0.9391, 0.8578], ["H", "2i", 0.0443, 0.6185, 0.5711], ["H", "2i", -0.0216, 0.6571, 0.8744], ["H", "2i", 0.1379, 0.4553, 0.863], ["H", "2i", 0.2491, 0.6656, 0.4096], ["H", "2i", 0.2601, 0.9693, 0.6957], ["H", "2i", 0.2477, 0.3639, 0.3312], ["H", "2i", 0.3248, 0.7699, 0.2181], ["H", "2i", 0.3172, 0.2234, 0.1495], ["H", "2i", 0.3325, 0.4811, 0.1033], ["H", "2i", 0.3784, 0.1008, 0.5902], ["H", "2i", 0.4526, 0.2177, 0.4112], ["H", "2i", 0.4357, 0.3804, 0.8741], ["H", "2i", 0.4756, 0.0242, 0.1405], ["H", "2i", 0.4766, 0.5706, 0.2648], ["Cu", "1a", 0, 0, 0], ["C", "2i", 0.0031, 0.2556, 0.5697], ["C", "2i", 0.0503, 0.3221, 0.4656], ["C", "2i", 0.0717, 0.1087, 0.7269], ["C", "2i", 0.0865, 0.8657, 0.2121], ["C", "2i", 0.121, 0.1731, 0.6181], ["C", "2i", 0.1324, 0.6819, 0.8672], ["C", "2i", 0.1606, 0.7284, 0.371], ["C", "2i", 0.1654, 1.0053, 0.7616], ["C", "2i", 0.2037, 0.7855, 0.2663], ["C", "2i", 0.2116, 0.3112, 0.4104], ["C", "2i", 0.223, 0.5692, 0.8616], ["C", "2i", 0.2378, 0.8277, 0.8613], ["C", "2i", 0.2829, 0.1613, 0.5571], ["C", "2i", 0.3273, 0.2289, 0.4562], ["C", "2i", 0.4214, 0.5994, 0.8528], ["C", "2i", 0.4372, 0.861, 0.8568], ["C", "2i", 0.4731, 0.2522, 0.1465], ["C", "2i", 0.4827, 0.5241, 0.1602], ["O", "2i", 0.1351, 0.9126, 0.1108]], "relaxed_in": "r²SCAN+rVV10", "starting_structure": "a measured one from the Crystallography Open Database"}, "ground_state": {"method": "r²SCAN+rVV10", "program": "dft", "energy_above_hull_meV_per_atom": 179, "magnetic_order": "ferromagnetic", "kind_of_order_is_decided_in_this_method": false}, "notes_on_the_results": {"notes": ["Every transition is moved up by 1.16 eV, which makes the least direct gap 2.84 eV, as in HSE06. The band gap in HSE06 is 2.80 eV, and without a phonon or the flip of a spin nothing is absorbed between the two.", "The transition across r²SCAN+rVV10's least direct gap, at a point near k = (0.22, −0.55, 0.05), is forbidden or nearly so: its Kane energy 2|p|²/m is under 0.01 eV. The first transition at that point whose mean Kane energy is 1 eV or more lies 1.09 eV higher.", "Direct absorption that is under 1 per μm, but can still matter in a thick piece, begins at the least direct gap of 2.84 eV.", "Some polarisation reaches 1 per μm at 3.15 eV, and at 4.31 eV all of them do, a spread of 1.16 eV. The first polarisation lies at 30° from b and the last at 51° from a, 75° apart.", "Up to 10 eV, the mean ε₂, smoothed by 0.1 eV, has peaks of 2.4 at 3.9 eV, 4.6 at 4.5 eV, 3.5 at 5.5 eV and 4.2 at 6.3 eV.", "Sunlight (AM1.5G) offers 3.1 mA/cm² above the band gap of 2.80 eV, of which a film 500 nm thick on a mirror, with no reflection at its front, absorbs 1.3. With only the radiative loss of a perfect absorber with that gap, a film's efficiency would be 3.0%.", "The remaining notes are on the crystal's structure and ground state.", "Its volume ends 7% smaller and its cell's b ends 8% shorter than in the measured structure from which it began. The calculation leaves out thermal and zero-point expansion.", "The magnetic order is undecided, since the lowest states are too close to rank with confidence. The spins lie 7.2 Å or more apart and hardly couple, so they would be paramagnetic at all but the lowest temperatures."]}, "run_times": {"this_property": ["HSE06 single point with band energies (69 atoms, 12 k-points, bands at 8 k-points, spin-polarised): 82 s on 32 vCPUs (Intel Xeon).", "r²SCAN+rVV10 single point with independent-particle optics (69 atoms, 60 k-points, 269 bands, k·p interpolation between the k-points, spin-polarised): 3.2 min on 16 vCPUs (Intel Xeon).", "r²SCAN+rVV10 single point with independent-particle optics (69 atoms, 60 k-points, 1 k-point for the optics, 89 empty bands, spin-polarised): 2.5 min on 16 vCPUs (Intel Xeon).", "Together these used 2.2 vCPU-hours."]}}